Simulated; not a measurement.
{"formula": "CaLaMgGa", "space_group": "F-43m", "property": "orbital make-up of the electronic states", "method": {"name": "r²SCAN, with Löwdin's projections of the states", "program": "our DFT code", "known_error": "In our tests on 61 crystals, our DFT code and VASP agreed within 0.05 eV on a centre and 1 point on a share nine times in ten, but another choice of orbitals often changes a share by 10 to 60% of itself, and typically moves a centre by 0.1 eV, or by 0.3 for an early metal's d and 0.7 for a metal's p."}, "notes": ["Our DFT code projects the states on free atoms' orbitals, made orthogonal by Löwdin's method, and our own script averages over energy, so counts and shares are approximate.", "A shell's centre is the mean energy of the middle 80% of its filled states, over all its element's atoms, and its marks are the means around their 10% and 90% points. Its count includes its share of the bonds, so a formally empty shell has one too.", "Energies are from the Fermi level, and states are counted down to −12 eV, or −17 for La 5d, Ga 4s and Ga 4p. A shell may have gaps between its marks, so its centre is a mean and needn't be a level. Weight in a distant band can pull a mark far out, and the centre too.", "Densities of states are of both spins, and are converged to about 5%, except beside narrow peaks and in dips. Those at the Fermi level are averaged over about 0.1 eV, so beside a steep edge they take in its tail.", "The rest of the states lies in shells that aren't named, such as most elements' outer s, or in no orbital, as between the atoms. Most metals' empty p shells aren't projected on, so their neighbours' counts and shares take in part of that weight.", "The empty d shell of Ca is projected on for the shares, and not for the counts.", "The d shells of Ca and La are wide enough to take in part of the neighbours' states, so their weight in the filled states and at the Fermi level can be too high.", "The f shell of La is empty in the free atom, so its count is mixed in from other states, and its weight in the filled states and at the Fermi level depends much on the projection."], "structure": {"cell": {"a": 7.635}, "sites": [["Ca", "4a", 0, 0, 0], ["La", "4b", 0.5, 0.5, 0.5], ["Mg", "4c", 0.25, 0.25, 0.25], ["Ga", "4d", 0.75, 0.75, 0.75]], "relaxed_in": "r²SCAN", "starting_structure": "a calculated one from the Alexandria database"}, "values": {"filled_shells": {"La 5d": {"electrons_per_atom": 2.7, "centre_eV": -1.64, "lower_mark_eV": -4.3, "upper_mark_eV": -0.4}, "La 4f": {"electrons_per_atom": 0.1, "centre_eV": -0.83, "lower_mark_eV": -2.3, "upper_mark_eV": -0.2}, "Ga 4s": {"electrons_per_atom": 1.4, "centre_eV": -5.92, "lower_mark_eV": -6.4, "upper_mark_eV": -4.3}, "Ga 4p": {"electrons_per_atom": 2.8, "centre_eV": -1.45, "lower_mark_eV": -3.2, "upper_mark_eV": -0.5}}, "states_at_the_fermi_level_per_eV_per_atom": 0.41, "mean_states_per_eV_per_atom_in_ranges_from_the_fermi_level": {"−1.5 to 0 eV": 0.68, "−0.3 to 0 eV": 0.34, "0 to 0.3 eV": 0.66, "0 to 1.5 eV": 0.87}, "shares_at_the_fermi_level_percent": {"La 5d": 45, "Ca 3d": 24, "Ga 4p": 8, "La 4f": 5, "Ga 4s": 2, "the rest": 15}, "states_at_the_fermi_level_per_eV_per_atom_of_its_element": {"Ca 3d": 0.39, "La 5d": 0.75, "La 4f": 0.091, "Ga 4s": 0.034, "Ga 4p": 0.13}}, "ground_state": {"method": "r²SCAN", "program": "our DFT code", "energy_above_hull_meV_per_atom": 79, "magnetic_order": "none"}, "notes_on_the_results": {"notes": ["Within 1.5 eV of the Fermi level the density of states, per eV and atom and averaged over about 0.1 eV, is highest (2.27) at the upper end of that range. Within 1.5 eV of the Fermi level it is lowest (0.33) at −0.10 eV."]}, "run_times": {"this_property": ["Our DFT code, r²SCAN single point with density of states, 2 runs (4 atoms, 8×8×8 k-mesh, 15×15×15 k-mesh for the density of states): 19 to 20 s each on 4 vCPUs (AMD EPYC).", "Of these, the runs added for the analysis of the shells (methods run: r²SCAN) used 76 vCPU-seconds.", "Of these, the runs added for the analysis of the Fermi level (methods run: r²SCAN) used 80 vCPU-seconds.", "A calculation may also rest on runs that weren't added for it."]}}